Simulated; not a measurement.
{"formula": "Bi3AsTe6", "space_group": "R3m", "property": "Seebeck coefficient against doping and temperature", "of": {"carriers": "holes"}, "method": {"name": "Boltzmann equation at a constant relaxation time, on HSE06's bands with spin–orbit coupling, as our own script fitted them to its levels and r²SCAN's", "program": "The DFT code and BoltzTraP2 26.3.1", "known_error": "In our tests on five undoped semimetals at 300 K, it had the wrong sign in two, and missed the measured coefficients by 8 to 79 μV/K, while it gave another, Fe₂VAl, a false gap of about 1 eV. In later tests with the DFT code on ScAs and WSi₂, whose bands overlap by over 1 eV, it had the right signs, and missed their small coefficients by up to 7 μV/K. In our tests on 16 doped crystals with gaps under 1 eV in r²SCAN, it missed 66 measured coefficients by 20 μV/K in the median, and nine in ten by under 70. Our checks add no k-points between the lines that a note describes, so a value can occasionally be off by several times what they show, above all where many bands cross near an edge, as in a supercell."}, "notes": ["Each mass is that of one parabolic band with as many holes and the same conductivity or Seebeck coefficient. Those are of the holes alone, and count the undoped crystal's own among them.", "The values without an axis are for grains of all orientations side by side.", "While one sign of carrier conducts, the coefficient depends on how the relaxation time changes with energy, and not on its length. The second set of values has scattering in proportion to the density of states, which in doped crystals missed measurements by more, nearly always falling short, and sometimes had the wrong sign.", "The highest power factor is sought among the dopings of 10¹⁷ to 10²¹ per cm³ that give the coefficient the carriers' own sign, and leave the Fermi level within 0.5 eV of the gap.", "Doping only moves the Fermi level in the static crystal's bands, which is crude at 10²¹ per cm³. Phonon drag and polarons are left out, and whether the crystal can be so doped or so heated isn't calculated.", "The remaining notes are on the crystal's structure and ground state.", "Without spin–orbit coupling, the gap in r²SCAN+rVV10 of a compound of Pb, Bi or Po can be far wider than the real one, as it is in PbTe and Bi₂Te₃.", "With spin–orbit coupling a gap in r²SCAN+rVV10 is usually too narrow, so it needn't be nearer the real one than the gap without."], "caution": "Some of these results are doubtful; see the notes after them.", "structure": {"cell": {"a": 4.304, "c": 62.139}, "sites": [["Bi", "3a", 0, 0, 0], ["Bi", "3a", 0, 0, 0.1056], ["Bi", "3a", 0, 0, 0.506], ["As", "3a", 0, 0, 0.6049], ["Te", "3a", 0, 0, 0.2009], ["Te", "3a", 0, 0, 0.2998], ["Te", "3a", 0, 0, 0.4107], ["Te", "3a", 0, 0, 0.6952], ["Te", "3a", 0, 0, 0.8058], ["Te", "3a", 0, 0, 0.9148]], "relaxed_in": "r²SCAN+rVV10", "starting_structure": "a calculated one, made by putting other elements into a structure from the Materials Project or the Crystallography Open Database and relaxing it with the learned potential PET-OMat"}, "values": {"net_doping_per_cm3": [1e+18, 1e+19, 1e+20, 1e+21], "seebeck_coefficient_microvolt_per_K": {"300 K": [94, 230, 96, 25], "600 K": [13, 89, 153, 56], "900 K": [-9, 17, 147, 92]}, "seebeck_coefficient_with_scattering_by_density_of_states_microvolt_per_K": {"300 K": [-149, 63, 35, -7], "600 K": [-86, -88, 22, -7], "900 K": [-68, -70, -45, -3]}, "seebeck_coefficient_by_axis_microvolt_per_K": {"a": {"300 K": [65, 227, 95, 20], "600 K": [-9, 67, 150, 50], "900 K": [-28, -4, 135, 84]}, "c": {"300 K": [316, 244, 99, 43], "600 K": [232, 253, 164, null], "900 K": [176, 196, 210, null]}}, "conductivity_over_relaxation_time_1e18_per_ohm_m_s": {"300 K": [0.59, 1.6, 11, 36], "600 K": [2.5, 2.6, 8.4, 36], "900 K": [5.2, 5.2, 7.8, 35]}, "conductivity_over_relaxation_time_by_axis_1e18_per_ohm_m_s": {"a": {"300 K": [0.78, 2.0, 14, 44], "600 K": [3.4, 3.5, 10, 44], "900 K": [7.1, 6.9, 9.7, 41]}, "c": {"300 K": [0.2, 0.84, 5.9, 20], "600 K": [0.68, 0.95, 4.5, 22], "900 K": [1.5, 1.6, 3.9, 22]}}, "undoped_seebeck_coefficient_microvolt_per_K": {"300 K": 17, "600 K": 4, "900 K": -12}, "undoped_seebeck_coefficient_with_scattering_by_density_of_states_microvolt_per_K": {"300 K": -164, "600 K": -85, "900 K": -68}, "undoped_seebeck_coefficient_by_axis_microvolt_per_K": {"a": {"300 K": -11, "600 K": -17, "900 K": -30}, "c": {"300 K": 302, "600 K": 227, "900 K": 173}}, "undoped_conductivity_over_relaxation_time_1e18_per_ohm_m_s": {"300 K": 0.58, "600 K": 2.5, "900 K": 5.2}, "undoped_conductivity_over_relaxation_time_by_axis_1e18_per_ohm_m_s": {"a": {"300 K": 0.79, "600 K": 3.5, "900 K": 7.1}, "c": {"300 K": 0.16, "600 K": 0.66, "900 K": 1.4}}, "undoped_carriers_of_each_sign_per_cm3": {"300 K": 1.5e+18, "600 K": 9.8e+18, "900 K": 2.8e+19}, "fermi_level_below_the_valence_band_top_eV": {"300 K": [-0.04, 0.0, 0.09, 0.31], "600 K": [-0.08, -0.06, 0.05, 0.29], "900 K": [-0.11, -0.1, 0.0, 0.26]}, "conductivity_mass_in_electron_masses": {"300 K": [0.18, 0.19, 0.26, 0.78], "600 K": [0.29, 0.29, 0.34, 0.78], "900 K": [0.41, 0.41, 0.45, 0.81]}, "seebeck_mass_in_electron_masses": {"300 K": [0.68, 0.7, 0.74, 0.82], "600 K": [0.74, 0.75, 0.75, 0.95], "900 K": [0.81, 0.81, 0.82, 1.1]}, "highest_power_factor_over_relaxation_time_1e10_W_per_m_K2_s": {"300 K": 12, "600 K": 20, "900 K": null}, "doping_at_that_power_factor_per_cm3": {"300 K": 4e+19, "600 K": 1e+20, "900 K": null}, "seebeck_coefficient_at_that_power_factor_microvolt_per_K": {"300 K": 150, "600 K": 145, "900 K": null}, "with_a_coefficient_of_at_least_100_microvolt_per_K": {"highest_power_factor_over_relaxation_time_1e10_W_per_m_K2_s": {"900 K": null}, "doping_at_that_power_factor_per_cm3": {"900 K": null}, "seebeck_coefficient_at_that_power_factor_microvolt_per_K": {"900 K": null}}, "gap_of_these_bands_eV": 0.07}, "ground_state": {"method": "r²SCAN+rVV10", "program": "dft", "energy_above_hull_meV_per_atom": 21, "magnetic_order": "none"}, "notes_on_the_results": {"notes": ["The bands are r²SCAN's, corrected by a fit to HSE06's own levels at 34 k-points. Near the edges the fit misses a point that is left out of it by about 5 meV, on average.", "The bands have a gap of 0.07 eV, against a gap of 0.06 eV in r²SCAN with spin–orbit coupling. A narrow gap or an overlap can change much with the method, and these results with it. HSE06 was made self-consistent on a thin k-mesh, which can widen a narrow gap by about 0.05 eV.", "The sums count the calculated bands' states within 1.2 eV of the band edges, with BoltzTraP2's limit on the Fermi function's argument (fd._FD_XMAX) set to 60. For the second set, our script finds the mean squared velocity at each energy in bins of 0.005 meV, on up to eight randomly shifted k-meshes.", "BoltzTraP2 interpolated the bands from 1,276 k-points that symmetry leaves distinct, and misses further points near the edges by about 2 meV. The crystal's lattice planes lie up to 20.7 Å apart, so each k-point near a band edge was put on a line of 16 across the zone, at right angles to those planes. As a check, the sums were repeated with lines of half as many, and with a Fourier series that is smoother from one line to the next, and on a coarser mesh of the interpolated bands, each time with other random shifts. That changes the given tables of Seebeck coefficients and conductivities by 5% or less, with a coefficient's size taken as at least 86 μV/K and at most 500. Any that it changes by over 5%, or doesn't give, is null, as is an axis's coefficient wherever its conductivity is. So is any mass or power factor that rests on one, or itself changes by over 10%, or whose best doping isn't settled.", "The undoped crystal's own electrons and holes change the coefficient by 10 μV/K or more up to 10¹⁹ per cm³ at 300 K, up to 10²⁰ at 600 K and up to 10²⁰ at 900 K, and the second set's often at heavier doping and lower temperature too. Those values, of which some even have their sign reversed, hang on the gap, and on giving electrons and holes the same relaxation time.", "The undoped values hang on the gap, and the coefficient above all on the assumption that electrons and holes have the same relaxation time. At 300 and 600 K the two sets disagree even in its sign, so the bands alone don't settle it."]}, "run_times": {"this_property": ["r²SCAN single point, 2 runs (10 atoms): 11 s (49 k-points) and 21 s (169 k-points) on 4 vCPUs (AMD EPYC).", "r²SCAN single point with band energies, 2 runs (10 atoms, 100 k-points): 15 s (bands at 3 k-points) and 36 s (bands at 48 k-points) on 4 vCPUs (AMD EPYC).", "r²SCAN+SOC single point with band energies, 18 runs (10 atoms, 64 k-points): from 24 s (bands at 4 k-points) to 5.7 min (bands at 92 k-points) on 16 vCPUs, summing to 43 min.", "Gaussian-process model of a hybrid's correction to the bands, 3 runs: 2 to 3 s each on 4 vCPUs (AMD EPYC), summing to 7 s.", "HSE06+SOC single point with band energies, 3 runs (10 atoms, 16 k-points, light settings): from 2.7 min (bands at 9 k-points) to 3.8 min (bands at 12 k-points) on 32 vCPUs (AMD EPYC), summing to 10 min.", "BoltzTraP2, band interpolation and Boltzmann transport, 4 runs (10 atoms, 24 bands): from 56 s (644 irreducible k-points) to 2.6 min (1,276 irreducible k-points) on 4 vCPUs (AMD EPYC), summing to 6.3 min.", "Together these used 17 vCPU-hours."]}}